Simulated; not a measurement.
{"material": "amorphous HfAl₂O₅", "defect": "H in place of O", "method": "These results are calculated by density functional theory, in the hybrid HSE06 unless a key names another functional. The film is modelled by 6 periodic cells, with no surface, which were chosen from 8 for a low energy and a wide gap. First the learned potential PET-MAD-S 1.6 quenched them from the melt at about 70 K/ps, with springs to keep hot anions from pairing. r²SCAN then aged each by keeping whichever of over 100 local disturbances lowered it, and r²SCAN+rVV10 relaxed it to zero stress. Plain r²SCAN then relaxed its atoms once more. Each site is a random O atom of a cell. The film only relaxes about the defect, and isn't melted or annealed with it, so an impurity that was there during growth may be bonded otherwise. Our plane-wave PAW DFT code relaxed each charge at fixed volume and spin, first in r²SCAN (500 eV) from distorted starts and from the neighbouring charges' structures, and then in HSE06 (450 eV) from the best of those, at the k-point (¼, ¼, ¼), with Γ too for the band edges. Spin–orbit coupling and zero-point motion are left out. Charged cells have Kumagai and Oba's correction, and vertical levels that of Gake et al., both in our own code, with the film's dielectric constants from perturbation theory in r²SCAN, at Γ in one to three of its cells.", "known_error": "In our tests, mostly on vacancies, H and main-group guests in oxides and nitrides, a site's thermodynamic level in HSE06 moved by 0.05 eV in VASP at the same structures (root mean square), by 0.2 in a cell four times as large, and by 0.2 with 60% more starts, which moved a mean of six sites by 0.1. Most hardly moved, and a few by 1 eV or more. Those starts moved HSE06's vertical levels by 0.4 eV, and formation energies in both HSE06 and r²SCAN by 0.2, apart from two sites in Si₃N₄. Where we compared them, HSE06's gaps of such cells lay from about 1.5 eV under measured ones (SiO₂ and AlN) to about 1 over (Nb₂O₅), so whether a level near an edge is in a real film's gap isn't settled.", "check_against_measurements": "In HSE06, eleven vertical levels in amorphous oxides were 0.9 eV from measured absorption, photoemission and detrapping energies (root mean square), which misses our bar of 0.6, though an absorption also has the attraction that these leave out. The error in a change was 1.2 eV, against 2.1 for predicting none. HSE06's thermodynamic levels in two silicate glasses failed against redox potentials in melts: under 80% of pairs were in order, and changes were worse than predicting none. A melt compensates each charge and these cells don't, and the errors follow the defect's charge, by about 1 eV for each unit.", "definitions": "A level is the Fermi level at which two relaxed charges are equal in energy, whatever barrier lies between them. A vertical level keeps the atoms of its first charge, and has no attraction between electron and hole. Each method's edges are its own highest filled and lowest empty levels of the same cell with nothing added. They can be tail states, and they and the film's own traps can lie on the miscoordinated atoms that a fast quench leaves. U is the level at which a charge gains an electron less that at which it loses one. It is given only at sites where every carrier is on or beside the defect, so its mean needn't be the difference of the mean levels. A carrier counts as spread if under about half of it lies in a sphere of 15 atoms' volume. So small a cell can't hold a shallow, hydrogen-like state. A state with no unpaired electron is spin-restricted. Each method has its own state of each charge, which is the lowest that it found, except that one with a spread carrier has to be 0.7 eV lower to count, and one with a carrier trapped elsewhere 0.5 eV. Charges that weren't tried can be lower, as the film itself can trap further carriers. A bond is any contact within 0.45 Å of the covalent radii's sum that no third atom bridges at over 80°. Formation energies have the Fermi level at the method's own valence edge, and exchange atoms with H₂ molecules and O₂ molecules. They leave out what the glass itself gained, where undoing the defect shows a gain. An atom's spin or share is that in its Voronoi cell.", "charges_tried": ["+1", "0", "−1"], "site": "5 of 6", "place_angstrom": [6.89, 5.74, 3.03], "bonds_of_the_O_that_was_there_in_r2scan": "Al at 1.75, Hf at 2.05, Hf at 2.07 Å", "the_host_cells_atoms_by_number_of_bonds_in_r2scan": {"Al": {"4": 15, "5": 12, "6": 1}, "Hf": {"5": 1, "6": 10, "7": 3}, "O": {"2": 6, "3": 56, "4": 8}}, "structure_before_relaxing_made_from_the_r2scan_host": {"lattice_angstrom": [[10.618, 0.159, -0.004], [0.159, 11.308, 0.23], [-0.005, 0.229, 10.898]], "positions_angstrom": {"Al1": [0.99, 9.96, 5.15], "Al2": [2.52, 11.26, 3.13], "Al3": [4.6, 9.72, 4.42], "Al4": [9.24, 10.96, 9.61], "Al5": [4.25, 2.27, 3.97], "Al6": [3.45, 5.4, 7.94], "Al7": [0.37, 10.29, 1.71], "Al8": [7.95, 9.86, 1.03], "Al9": [1.33, 5.86, 6.26], "Al10": [2.02, 4.98, 10.68], "Al11": [8.77, 0.58, 6.3], "Al12": [4.76, 6.37, 10.6], "Al13": [8.96, 1.45, 0.62], "Al14": [5.3, 5.09, 2.77], "Al15": [1.32, 0.73, 10.4], "Al16": [6.18, 1.04, 2.01], "Al17": [0.28, 8.64, 10.12], "Al18": [4.34, 3.21, 1.13], "Al19": [1.11, 1.17, 5.49], "Al20": [1.08, 3.37, 8.15], "Al21": [9.32, 8.65, 3.55], "Al22": [3.36, 9.65, 9.55], "Al23": [10.14, 5.83, 8.77], "Al24": [3.46, 7.29, 4.1], "Al25": [6.49, 0.38, 4.96], "Al26": [2.28, 7.64, 0.85], "Al27": [2.99, 8.5, 6.92], "Al28": [2.62, 1.19, 8.22], "Hf29": [7.99, 7.47, 10.2], "Hf30": [9.93, 8.75, 7.07], "Hf31": [6.82, 5.94, 7.63], "Hf32": [9.13, 1.92, 3.62], "Hf33": [6.51, 9.34, 7.4], "Hf34": [1.32, 2.82, 2.35], "Hf35": [6.52, 7.05, 4.59], "Hf36": [5.72, 0.67, 9.84], "Hf37": [5.57, 2.73, 7.17], "Hf38": [8.48, 2.88, 8.6], "Hf39": [5.12, 9.12, 1.51], "Hf40": [1.18, 5.87, 3.1], "Hf41": [9.1, 4.32, 5.71], "Hf42": [8.8, 5.41, 2.33], "O43": [9.84, 7.03, 2.91], "O44": [-0.4, 8.75, 5.03], "O45": [10.76, 5.18, 5.09], "O46": [4.16, 9.29, 8.01], "O47": [4.97, 4.94, 0.99], "O48": [3.45, 5.52, 9.72], "O49": [10.42, 11.64, 10.9], "O50": [6.49, 10.65, 1.79], "O51": [8.18, 5.79, 0.59], "O52": [8.33, 10.14, 6.82], "O53": [2.52, 7.51, 2.63], "O54": [5.89, 7.5, 6.52], "O55": [1.64, 2.17, 9.41], "O56": [6.76, 1.24, 6.45], "O57": [10.59, 6.75, 7.27], "O58": [5.05, 4.78, 7.62], "O59": [10.23, 1.65, 1.87], "O60": [4.64, 5.96, 4.13], "O61": [2.31, 4.28, 3.22], "O62": [3.49, 8.68, 5.24], "O63": [6.07, 6.77, 9.51], "O64": [2.81, 6.82, 7.22], "O65": [4.97, 3.37, 2.82], "O66": [10.62, 11.42, 5.97], "O67": [7.7, 8.43, 4.06], "O68": [5.77, 10.23, 5.6], "O69": [8.99, 0.97, 8.14], "O70": [7.84, 5.96, 5.76], "O71": [7.95, 7.96, 8.06], "O72": [8.13, 0.37, 4.42], "O73": [9.1, 2.97, 10.39], "O74": [4.14, 7.57, 0.55], "O75": [10.39, 9.83, 8.73], "O76": [0.83, 8.78, 0.91], "O77": [2.26, -0.05, 4.84], "O78": [2.14, 8.4, 9.92], "O79": [8.38, 5.52, 8.87], "O80": [8.55, 3.84, 3.77], "O81": [9.14, 2.3, 5.74], "O82": [1.06, 10.2, 3.36], "O83": [5.16, 8.28, 3.45], "O84": [6.88, 8.38, 0.8], "O85": [0.81, 4.68, 9.48], "O86": [9.29, 9.92, 2.24], "O87": [1.63, 1.9, 6.98], "O88": [1.64, 6.0, 0.91], "O89": [4.33, 1.43, 8.38], "O90": [7.76, 1.75, 1.97], "O91": [5.18, 1.71, 0.68], "O92": [10.57, 4.48, 2.12], "O93": [4.48, 10.43, 10.74], "O94": [1.75, 0.12, 1.15], "O95": [4.0, 10.35, 2.89], "O96": [7.82, 0.41, 10.65], "O97": [10.08, 7.26, 9.83], "O98": [0.55, 2.11, 4.11], "O99": [2.31, 11.07, 9.36], "O100": [10.04, 3.94, 7.63], "O101": [2.12, 4.47, 7.22], "O102": [8.93, 9.39, 10.57], "O103": [7.35, 3.9, 7.08], "O104": [2.63, 3.32, 0.68], "O105": [5.53, 1.03, 3.66], "O106": [4.38, 2.61, 5.63], "O107": [2.01, 6.57, 4.81], "O108": [2.95, 1.66, 2.95], "O109": [6.58, 10.49, 9.0], "O110": [6.56, 2.34, 9.05], "O111": [1.36, 9.09, 6.71], "H112": [6.89, 5.74, 3.03]}}, "gap_in_hse06_ev": 5.74, "gap_in_r2scan_ev": 4.64, "levels": [{"charges": "+1/0", "above_valence_edge_in_hse06_ev": 5.01, "below_conduction_edge_in_hse06_ev": 0.73, "above_valence_edge_in_r2scan_ev": 4.1, "notes_on_hse06": ["Here the spin changes on the atoms beside the H, and hardly on the H itself."]}, {"charges": "0/−1", "above_valence_edge_in_hse06_ev": 4.52, "below_conduction_edge_in_hse06_ev": 1.22, "above_valence_edge_in_r2scan_ev": 3.71, "notes_on_hse06": ["Here the spin changes on the atoms beside the H, and hardly on the H itself."]}, {"charges": "+1/−1", "above_valence_edge_in_hse06_ev": 4.76, "below_conduction_edge_in_hse06_ev": 0.98, "above_valence_edge_in_r2scan_ev": 3.91}], "vertical_levels": [{"from_charge": "0", "to_charge": "+1", "above_valence_edge_in_hse06_ev": 3.5, "below_conduction_edge_in_hse06_ev": 2.24}, {"from_charge": "−1", "to_charge": "0", "above_valence_edge_in_hse06_ev": 2.79, "below_conduction_edge_in_hse06_ev": 2.95}], "u_by_charge_in_hse06_ev": {"0": -0.49}, "states_in_hse06": [{"charge": "+1", "unpaired_electrons": 0, "lowest_of_the_charges_tried_at_fermi_levels": "below 4.76 eV", "formation_energy_in_hse06_ev": 1.16, "formation_energy_in_r2scan_ev": 2.24, "correction_included_in_hse06_ev": 0.09, "bonds_of_the_added_H": "Hf at 1.94, Hf at 1.96 Å", "other_minima": [{"uncorrected_energy_over_this_in_hse06_ev": 0.33, "unpaired_electrons": 0}], "unpaired_electrons_tried_in_either_method": [0], "starts": {"HSE06": 2, "r²SCAN": 10}, "largest_force_ev_per_angstrom": 0.02, "relaxed_positions_of_atoms_that_moved_over_0.15_angstrom": {"Al14": [4.24, 4.9, 2.86], "O47": [4.71, 4.94, 1.08], "O51": [8.07, 5.79, 0.71], "O59": [10.29, 1.79, 1.85], "O61": [2.52, 4.45, 3.09], "O92": [10.64, 4.56, 2.23], "H112": [7.07, 5.84, 3.18]}}, {"charge": "0", "unpaired_electrons": 1, "carriers": "on or beside the defect", "formation_energy_in_hse06_ev": 6.17, "formation_energy_in_r2scan_ev": 6.34, "bonds_of_the_added_H": "Hf at 1.99, Hf at 2.02 Å", "atoms_with_most_spin": [{"atom": "Hf42", "spin": 0.34, "from_the_added_atom_angstrom": 2.0, "bonds": "O at 1.91, H at 2.02, O at 2.08, O at 2.10, O at 2.11 Å"}, {"atom": "Hf35", "spin": 0.22, "from_the_added_atom_angstrom": 2.0, "bonds": "O at 1.91, H at 1.99, O at 2.08, O at 2.19, O at 2.21, O at 2.23 Å"}, {"atom": "H112", "spin": 0.13}], "other_minima": [{"uncorrected_energy_over_this_in_hse06_ev": 0.07, "unpaired_electrons": 1}], "unpaired_electrons_tried_in_either_method": [1], "starts": {"HSE06": 2, "r²SCAN": 12}, "largest_force_ev_per_angstrom": 0.042, "relaxed_positions_of_atoms_that_moved_over_0.15_angstrom": {"Al14": [4.28, 4.92, 2.87], "Hf35": [6.62, 6.93, 4.46], "Hf42": [8.72, 5.48, 2.49], "O47": [4.69, 4.93, 1.07], "O51": [8.09, 5.88, 0.74], "O59": [10.3, 1.8, 1.86], "O61": [2.55, 4.47, 3.09], "O92": [10.62, 4.58, 2.31], "H112": [6.76, 5.68, 2.93]}}, {"charge": "−1", "unpaired_electrons": 0, "carriers": "on or beside the defect", "lowest_of_the_charges_tried_at_fermi_levels": "above 4.76 eV", "formation_energy_in_hse06_ev": 10.69, "formation_energy_in_r2scan_ev": 10.05, "correction_included_in_hse06_ev": 0.21, "bonds_of_the_added_H": "Al at 1.71, Hf at 1.94 Å", "shortest_new_or_shortened_unbridged_contacts_between_the_films_cations": ["Hf35–Hf42 at 3.44 Å"], "other_minima": [{"uncorrected_energy_over_this_in_hse06_ev": 0.87, "unpaired_electrons": 2}], "unpaired_electrons_tried_in_either_method": [0, 2], "starts": {"HSE06": 3, "r²SCAN": 22}, "largest_force_ev_per_angstrom": 0.04, "relaxed_positions_of_atoms_that_moved_over_0.15_angstrom": {"Al14": [5.79, 5.01, 2.64], "Al24": [3.57, 7.17, 4.04], "O51": [8.17, 5.97, 0.63], "O60": [4.87, 5.92, 3.96], "O107": [2.15, 6.43, 4.82], "H112": [7.14, 4.22, 1.95]}}]}